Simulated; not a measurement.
{"fragment": "Al(N(CH3)2)2(Me-amd)", "formula": "AlC8H21N4", "abbreviations": {"Me-amd": "N,N'-dimethylacetamidinate, C4H9N2"}, "face": "Al₃Sc(111)", "about": "Part of a network of reactions for the thermal atomic layer deposition of Al3Sc on itself. The slab was cut from the crystal at rev-vdW-DF2's lattice (a = 4.094 Å), and is 7.3 Å thick, with its lowest 50% of atoms held and Al and Sc outermost. In rev-vdW-DF2 it had the lowest surface energy of 9 endings of 5 low-index faces that aren't polar, each in its smallest cell, at chemical potentials midway between those of the film's equilibria with its two neighbouring solids. In rev-vdW-DF2's tests of this slab with Cl, CO and an adatom, a finer k-mesh than the energies' moved an energy of adsorption by up to 0.03 eV (2.3%), a wider cell (where the site was the same) by 0.04 eV (2.8%), and more held layers by 0.11 eV (7.6%), where the percentages are of those energies' mean size.", "method": "Plane-wave PAW DFT. rev-vdW-DF2 made the structures and vibrations, from starts that learned potentials proposed, and r²SCAN+rVV10, optB88-vdW and RPBE are single points on those structures. optB88-vdW is close kin to rev-vdW-DF2, so their agreement shows little, and RPBE has no dispersion, so it binds large fragments too weakly. A star marks what is adsorbed. Each fragment is alone in its cell on a clean face, where a film that grows is crowded and rough. Energies are electronic, with no zero-point energy unless they say so. The slab is Al84Sc28, with its lowest 56 atoms held, in a cell of 2.03 nm² by 27.5 Å, with a dipole correction. Its k-mesh is 2×2 shifted for structures and 2×2 shifted for energies, which are extrapolated from a Gaussian smearing of 0.2 eV. Each energy had a search for lower electronic states. rev-vdW-DF2's also tested for a magnet, and the other methods have spin only where it found one. Free molecules and solids were relaxed in rev-vdW-DF2 too, in cells and meshes of their own, and each method has one cutoff for them and the slab. Atoms count as bonded within 1.22 times the sum of their covalent radii plus 0.1 Å, and hollows of different stacking aren't told apart. Wavenumbers are with the slab held still, so by the reduced mass the stretch of a bond to one of its atoms is too low, by up to about half where that atom is much the lighter.", "search": "The learned potential PET-MAD relaxed 112 starts, which were made by docking it at random sites. It then tried 96 changes to the lowest. Another learned potential relaxed 144 more starts. DFT relaxed 4 of the proposed structures.", "known_errors": ["Against 9 binding energies of H, O and small molecules on Ru, Rh and Ir, derived from measurements, the mean absolute error was 0.33 eV (29% of the mean size) in rev-vdW-DF2, 0.49 (43%) in r²SCAN+rVV10, 0.33 (29%) in optB88-vdW and 0.29 (25%) in RPBE. In rev-vdW-DF2, all of them were too strong. RPBE's error is mostly that of NH₃ and two alkanes, which it binds too weakly or not at all. In rev-vdW-DF2, 7 differences between them of over 0.2 eV (0.61 on average) were 25% off, and 100% had the right sign. So rev-vdW-DF2 missed our pass mark (0.2 eV and 25%, with differences under 50% off and 85% right in sign). Trends between faces are barely tested. No measured case had a halogen, a precursor or a large ligand, or was on Mo or a compound.", "In all 26 whole reactions that were checked against tabulated enthalpies (of metal halides, carbonyls and RuO₄), all four methods put the way from the gaseous precursor to the film too far uphill, by a mean 1.6 to 1.9 eV a molecule (47% to 57% of the mean size). Their spread doesn't show this error, and how it's shared among the steps is unknown.", "A random 75 early fragments were searched again, about three times as hard and from another seed. In rev-vdW-DF2 that found a state over 0.1 eV lower (3% of a mean formation energy) in 6 of them, by at most 0.8 eV. The larger ones among them had had about 50 to 65 starts on PET-MAD, where later ones have 112."], "adsorption_energy_eV": {"reaction": "Al(N(CH3)2)2(Me-amd)(g) → Al(N(CH3)2)2(Me-amd)*", "rev-vdW-DF2": -1.83, "r²SCAN+rVV10": -1.92, "optB88-vdW": -1.94, "RPBE": 0.07, "range": "2.01 eV, 140% of their mean size (0.11 eV without RPBE)", "signs": "differ, but only by RPBE's"}, "formation_energy_eV": {"reaction": "Al(solid) + 8 CH4(g) + 4 NH3(g) → Al(N(CH3)2)2(Me-amd)* + 11.5 H2(g)", "rev-vdW-DF2": 4.88, "r²SCAN+rVV10": 5.84, "optB88-vdW": 4.36, "RPBE": 8.79, "range": "4.43 eV, 74% of their mean size (1.48 eV without RPBE)", "signs": "agree"}, "desorption": {"about": "Whole, by detailed balance with an ideal gas, assuming that every collision sticks with no barrier, on 15 sites a nm². It may react sooner. The adsorbate's atoms vibrate harmonically on a rigid slab, with imaginary modes and those under 50 cm⁻¹ raised to that, which understates the entropy of what is loosely bound.", "°C": [200, 300, 400], "rev-vdW-DF2_zero_point_change_on_adsorbing_eV": 0.07, "free_energy_of_adsorption_at_10_Pa_eV": {"rev-vdW-DF2": [-0.14, 0.2, 0.54], "r²SCAN+rVV10": [-0.23, 0.11, 0.45], "optB88-vdW": [-0.25, 0.09, 0.43]}, "log10_rate_constant_per_s": {"rev-vdW-DF2": [2.3, 5.5, 7.7], "r²SCAN+rVV10": [1.3, 4.7, 7.0], "optB88-vdW": [1.1, 4.5, 6.9], "range": [1.2, 1.0, 0.8]}, "unbound_at_this_structure_or_too_weakly_bound_for_a_rate_in": ["RPBE"]}, "in_rev-vdW-DF2": {"bonded": "Al to 2 Al and 1 Sc; N to 1 Al; N to 1 Sc", "bonds_to_the_slab_Å": {"Al1–Al(s)": [3.06, 3.17], "Al1–Sc(s)": [3.23], "N6–Al(s)": [2.09], "N15–Sc(s)": [2.35]}, "own_bonds_Å": {"Al1–N6": 1.93, "C2–N6": 1.48, "N6–C7": 1.48, "Al1–N15": 1.91, "C11–N15": 1.48, "N15–C16": 1.48, "Al1–N24": 2.02, "C20–N24": 1.45, "Al1–C25": 2.39, "N24–C25": 1.33, "C25–C26": 1.5, "Al1–N30": 1.93, "C25–N30": 1.34, "N30–C31": 1.45}, "bader_charge_e": -0.34, "bader_charges_e": {"Al1": 2.31, "C2": 0.28, "N6": -1.49, "C7": 0.29, "C11": 0.29, "N15": -1.39, "C16": 0.28, "C20": 0.37, "N24": -1.31, "C25": 0.99, "C26": 0.01, "N30": -1.37, "C31": 0.35}, "work_function_eV": {"clean": 4.43, "with_it": 3.23}, "d_band_centre_of_the_bonded_atoms_when_clean_eV": 1.96, "largest_move_of_a_slab_atom_Å": 0.39, "wavenumbers_cm-1": "38 43 56 68 73 83 90 96 122 128 136 157 180 185 192 204 213 218 219 233 241 256 271 290 299 305 312 323 370 428 444 454 538 559 567 587 603 799 881 882 944 1010 1012 1013 1060 1065 1070 1077 1084 1084 1103 1117 1124 1129 1135 1195 1198 1239 1347 1374 1375 1378 1393 1399 1403 1407 1413 1421 1422 1423 1429 1431 1433 1438 1440 1445 1448 1452 1456 1481 1543 2850 2862 2878 2878 2891 2898 2907 2914 2923 2931 2933 2949 2953 2958 2968 2986 2995 3009 3009 3021 3061", "poses_and_their_eV_above_it_on_the_structures_mesh": [["Al to 1 Al and 1 Sc; N to 1 Sc; N to 1 Al", 0.0], ["Al to 2 Al and 1 Sc; N to 1 Al; N to 1 Sc", 0.0], ["N to 1 Al (×2); N to 1 Sc; C to 1 Al and 1 Sc", 0.16]], "structure_Å": "Al1 0.00 0.00 2.82; C2 2.40 -1.55 3.09; H3 2.33 -1.48 4.19; H4 3.46 -1.69 2.82; H5 1.85 -2.43 2.74; N6 1.87 -0.31 2.47; C7 2.69 0.81 2.97; H8 2.32 1.77 2.58; H9 2.66 0.85 4.08; H10 3.75 0.69 2.67; C11 -1.08 -2.65 3.04; H12 -1.90 -3.34 2.77; H13 -1.06 -2.58 4.15; H14 -0.14 -3.10 2.69; N15 -1.31 -1.33 2.42; C16 -2.59 -0.82 2.96; H17 -2.81 0.19 2.59; H18 -3.43 -1.48 2.66; H19 -2.57 -0.79 4.07; C20 0.23 -0.91 6.02; H21 -0.70 -1.00 6.61; H22 0.53 -1.92 5.73; H23 1.01 -0.51 6.69; N24 0.04 -0.10 4.83; C25 -0.25 1.19 4.88; C26 -0.39 2.03 6.11; H27 0.31 2.88 6.07; H28 -1.40 2.45 6.17; H29 -0.19 1.45 7.02; N30 -0.41 1.69 3.64; C31 -0.64 3.10 3.41; H32 -1.51 3.48 3.98; H33 0.24 3.73 3.65; H34 -0.88 3.25 2.34; Sc(s) -1.05 -1.36 0.08; Al(s) -0.46 1.46 0.04; Al(s) 1.79 -0.45 0.38"}, "run_times": ["a search for a fragment's poses with the learned potential PET-MAD (146 atoms): 1,127 s on 16 vCPUs (AMD EPYC).", "relaxations with a learned potential, and not DFT (146 atoms): 31 s on one shared H100.", "rev-vdW-DF2 relaxation of a slab, 5 runs (112 to 146 atoms): 53 to 2,376 s each on 16 vCPUs (AMD EPYC, Intel Xeon).", "rev-vdW-DF2 single point on a slab, with a search for lower electronic states, 4 runs (112 to 146 atoms): 47 to 1,118 s each on 16 vCPUs (AMD EPYC, Intel Xeon).", "r²SCAN+rVV10 single point on a slab, with a search for lower electronic states, 2 runs (112 to 146 atoms): 153 to 346 s each on 16 vCPUs (AMD EPYC).", "optB88-vdW single point on a slab, with a search for lower electronic states, 2 runs (112 to 146 atoms): 37 to 45 s each on 16 vCPUs (AMD EPYC).", "RPBE single point on a slab, with a search for lower electronic states, 2 runs (112 to 146 atoms): 35 to 37 s each on 16 vCPUs (AMD EPYC).", "rev-vdW-DF2 force constants of an adsorbate by finite differences in the DFT code, 6 runs (146 atoms): 896 to 1,761 s each on 16 vCPUs (AMD EPYC, Intel Xeon)."]}